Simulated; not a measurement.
{"formula": "C10H20N2NiS4", "space_group": "P2_1/c", "property": "relaxed structure and formation energy", "method": {"name": "r²SCAN+rVV10", "program": "dft", "known_error": "On molecular and organic crystals with hydrogen in our tests, none with a Hubbard U, it put 14 formation energies 0.1 eV per atom below their measured enthalpies, and made volumes 5% too small, on average. Its competing phases and elements may have used any of our builds. Put on one zero, their energies agreed within 0.13 meV per atom in nine of ten, but about one magnetic run in fifty ended in another state."}, "notes": ["The hull is built from a list of measured and predicted phases of these elements, in the same method. Most of those were relaxed by a learned potential and then loosely by DFT, which in a few left the potential's cell as it was.", "In our tests the cohesive energies of 22 transition metals missed by 0.4 eV per atom on average, and a compound carries its elements' errors in proportion.", "The formation energy leaves out zero-point energy, which matters with so much hydrogen.", "The cohesive energy is relative to free atoms, and not to free molecules.", "An organic compound can lie far above the hull and still keep, since its bonds change only over high barriers.", "The groups are judged by their atoms' distances, and leave out bonds to metals.", "A label such as H1 counts that element's sites, in the structure's order.", "Our list of phases has no other structure of this formula, so none was compared."], "caution": "Some of these results are doubtful; see the notes after them.", "structure": {"cell": {"a": 5.886, "b": 11.323, "c": 11.421, "beta": 96.19}, "sites": [["N", "4e", 0.2482, 0.2457, 0.2304], ["H", "4e", 0.0658, 0.6731, 0.754], ["H", "4e", 0.0675, 0.5305, 0.1947], ["H", "4e", 0.0941, 0.0719, 0.5791], ["H", "4e", 0.1643, 0.1228, 0.8447], ["H", "4e", 0.3384, 0.0287, 0.6744], ["H", "4e", 0.3133, 0.214, 0.4675], ["H", "4e", 0.3488, 0.0767, 0.397], ["H", "4e", 0.4116, 0.6504, 0.0285], ["H", "4e", 0.421, 0.6779, 0.2476], ["H", "4e", 0.4593, 0.6856, 0.6774], ["Ni", "2a", 0, 0, 0], ["C", "4e", 0.1147, 0.1489, 0.7533], ["C", "4e", 0.1563, 0.0488, 0.6697], ["C", "4e", 0.1698, 0.1668, 0.1511], ["C", "4e", 0.4263, 0.1631, 0.417], ["C", "4e", 0.4653, 0.2273, 0.3039], ["S", "4e", 0.0941, 0.671, 0.4294], ["S", "4e", 0.3136, 0.0428, 0.1131]], "relaxed_in": "r²SCAN+rVV10", "before_relaxation": {"source": "a measured one from the Crystallography Open Database", "space_group": "P2_1/c", "cell": {"a": 6.179, "b": 11.534, "c": 11.609, "beta": 95.79}, "sites": [["N", "4e", 0.2378, 0.2459, 0.2199], ["H", "4e", 0.0489, 0.6738, 0.7657], ["H", "4e", 0.0505, 0.5127, 0.1855], ["H", "4e", 0.1011, 0.0762, 0.5859], ["H", "4e", 0.1444, 0.1279, 0.8249], ["H", "4e", 0.2944, 0.0303, 0.6766], ["H", "4e", 0.3454, 0.2223, 0.4469], ["H", "4e", 0.3754, 0.0985, 0.3884], ["H", "4e", 0.4161, 0.6696, 0.0576], ["H", "4e", 0.4528, 0.6873, 0.2589], ["H", "4e", 0.4829, 0.6888, 0.7004], ["Ni", "2a", 0, 0, 0], ["C", "4e", 0.1051, 0.1524, 0.7446], ["C", "4e", 0.1398, 0.0526, 0.666], ["C", "4e", 0.1618, 0.1658, 0.1448], ["C", "4e", 0.4382, 0.1759, 0.4007], ["C", "4e", 0.453, 0.234, 0.2858], ["S", "4e", 0.0939, 0.6665, 0.4279], ["S", "4e", 0.3026, 0.046, 0.1069]]}}, "values": {"formation_energy_eV_per_atom": -0.146, "energy_above_hull_meV_per_atom": 110, "cohesive_energy_eV_per_atom": 4.22, "band_gap_eV": 1.81, "gap_is_direct": false, "least_direct_gap_eV": 1.87, "density_g_per_cm3": 1.56, "volume_Å3_per_atom": 10.23, "magnetic_order": "none", "covalent_groups_of_non_metals_per_formula_unit": {"C5H10NS2": 2}, "dimensions_of_bonding": 0, "is_polar": false, "nearest_neighbours_Å": {"H–C": 1.09, "N–C": 1.32, "C–S": 1.72, "Ni–S": 2.19}, "neighbours": {"N": "3 C (1 at 1.32 and 2 at 1.47 Å)", "H1, H2, H3, H4, H5, H6, H7, H8, H9 and H10": "1 C at 1.09 Å", "Ni": "4 S at 2.19 Å [NiS₄ square, angles 80 to 100°]", "C1 and C5": "2 H at 1.09 Å (107 to 108° apart), 1 N at 1.47 Å and 1 C at 1.52 Å (N–C–C 111 to 112°)", "C2 and C4": "3 H at 1.09 Å and 1 C at 1.52 Å", "C3": "1 N at 1.32 Å and 2 S at 1.72 Å", "S1 and S2": "1 C at 1.72 Å and 1 Ni at 2.19 Å (C–S–Ni 86°)"}, "lowest_mixture_of_other_formulas": [{"formula": "CH4", "space_group": "I-43m", "share_of_atoms": 0.405, "formation_energy_eV_per_atom": -0.258, "structure_is_from": "the Materials Project"}, {"formula": "(NH4)2S", "space_group": "Fm-3m", "share_of_atoms": 0.223, "formation_energy_eV_per_atom": -0.377, "structure_is_from": "OQMD"}, {"formula": "C", "share_of_atoms": 0.189}, {"formula": "(NH4)2S5", "space_group": "P2_1/c", "share_of_atoms": 0.101, "formation_energy_eV_per_atom": -0.3, "structure_is_from": "the Materials Project"}, {"formula": "NiS2", "space_group": "Pa-3", "share_of_atoms": 0.081, "formation_energy_eV_per_atom": -0.46, "structure_is_from": "the Materials Project"}], "energy_above_that_mixture_meV_per_atom": 110}, "measured": ["Measured at 290 K: a = 6.179 Å, b = 11.534 Å, c = 11.609 Å and β = 95.79° (Selvaraju et al., Acta Crystallographica C, 1995; COD 2003367). The relaxed volume is 8.1% smaller. In the measured cell, the relaxed fractional coordinates put every atom but H within 0.26 Å of its measured place, and every H within 0.41 Å. A measured place of H is often rough, above all where it was found with X-rays, which hardly see H and put it too near the atom that it is bonded to."], "notes_on_the_results": {"notes": ["DFT reaches this structure both by itself and after a learned potential has taken the relaxation's first steps. No distortion of lower symmetry was looked for, except any that an order of spins or orbitals brings, so the crystal may be unstable against one.", "Its volume ends 8% smaller than in the measured structure from which it began. The calculation leaves out thermal and zero-point expansion.", "The strongest bonds, judged by their lengths, form separate NiC₁₀N₂H₂₀S₄ groups, and the shortest contact between those is H–H at 2.41 Å. Between atoms other than H it is Ni–C at 3.41 Å.", "The formation energy is relative to N₂ molecules, H₂ molecules, ferromagnetic fcc Ni, graphite and orthorhombic S₈.", "No moments survive from a start with parallel spins.", "The band gap is indirect, from the zone-boundary point k = (0.5, 0, 0) to Γ. The least direct gap lies at a point near k = (0.39, 0.04, 0.15). Here k is in the reciprocal axes of the conventional cell.", "In our tests on crystals of molecules, so narrow a gap in r²SCAN+rVV10 was typically 40 to 50% narrower than HSE06's."]}, "run_times": {"relaxation_and_ground_state": ["The learned potential PET-OMat, first guess at the structure, which DFT may not use (74 atoms): 27 s on 4 vCPUs (Intel Xeon).", "r²SCAN+rVV10 single point, 2 runs (74 atoms, 12 k-points, spin-polarised): 14 to 19 s each on 16 vCPUs (AMD EPYC).", "r²SCAN+rVV10 relaxation, 4 runs (74 atoms): from 8 s (12 k-points, 2 steps) to 27 s (12 k-points, 11 steps) on 16 vCPUs (AMD EPYC), summing to 81 s.", "r²SCAN+rVV10 single point with band energies, 3 runs (74 atoms, 12 k-points): from 12 s (bands at 17 k-points) to 27 s (bands at 63 k-points) on 16 vCPUs (AMD EPYC), summing to 56 s.", "Together these used 47 vCPU-minutes."]}}